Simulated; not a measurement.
{"formula": "FrNH2", "space_group": "P2_1/m", "property": "spin–orbit splittings at the band edges", "method": {"name": "r²SCAN with spin–orbit coupling", "program": "dft", "known_error": "In our tests on 11 semiconductors with no atom heavier than tellurium, r²SCAN's split-off energies were typically 5% under the measured ones (in Carrier and Wei, arXiv:cond-mat/0403409), while its gaps are usually too narrow, and its spin splittings have had only one test against measurement (Sakano et al., arXiv:1205.3005)."}, "notes": ["The bands, and so the gap, were made self-consistent with spin–orbit coupling, with no atom moved.", "The crystal has an inversion, which with time reversal keeps every level twofold, so no band's spins are split.", "The remaining notes are on the crystal's structure and ground state.", "Nearly all the compounds of Fr from which the hull is built are copies of like elements' compounds, so a missing competing phase is likelier than usual.", "The gap in r²SCAN is typically 20 to 30% too narrow, by our tests."], "values": {"r²SCAN_gap_without_the_coupling_eV": 1.94, "r²SCAN_gap_with_the_coupling_eV": 1.93, "valence_top_at": "Γ", "conduction_bottom_at": "Γ", "valence_spin_splitting_meV": 0, "valence_spin_splitting_coefficient_α_eV_Å": 0, "conduction_spin_splitting_meV": 0, "conduction_spin_splitting_coefficient_α_eV_Å": 0}, "structure": {"cell": {"a": 5.276, "b": 4.35, "c": 6.84, "beta": 101.99}, "sites": [["Fr", "2e", 0.1828, 0.25, 0.2924], ["N", "2e", 0.2721, 0.25, 0.7785], ["H", "4f", 0.358, 0.0682, 0.8621]], "relaxed_in": "r²SCAN", "starting_structure": "a guess, made by putting other elements into another crystal's structure, with its cell estimated from like compounds, by learned potentials and a fit to DFT's volumes"}, "ground_state": {"method": "r²SCAN", "program": "dft", "energy_above_hull_meV_per_atom": 0, "magnetic_order": "none"}, "notes_on_the_results": {"notes": ["Without the coupling, neither edge is a threefold level that lies clear of the other bands, so no split-off energy is given."]}, "run_times": {"this_property": ["r²SCAN+SOC single point with band energies (8 atoms, 60 k-points, with a search for the band edges over many further k-points): 47 s on 16 vCPUs (Intel Xeon)."]}}